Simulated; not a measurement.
{"formula": "SrMg2(AsO4)2", "space_group": "P-1", "property": "large polarons", "method": {"name": "r²SCAN, by Fröhlich's model and Feynman's solution of it, from the band masses, the Born charges and the vibrations at Γ", "program": "dft", "known_error": "In our tests on six simple semiconductors and halides, the electrons' coupling lay within 20% of the value that follows from measurements in five (listed by Devreese, arXiv:cond-mat/0004497) and was half of it in CuCl (whose measured phonon we took from memory), and holes, edges of d or f bands and compounds of Pb, Bi or Po weren't tested."}, "notes": ["Spin–orbit coupling is left out. Where an edge is made of the levels of As, other than s levels, it can change that carrier's mass severalfold, and the other values change with the mass.", "Masses are in electron masses, at the polar phonons' energy from each band edge, and α is the Fröhlich coupling. The model leaves out short-range forces, which can trap a carrier whatever its α.", "Here k is in the reciprocal vectors of the cell that is given.", "The remaining notes are on the crystal's structure and ground state.", "The gap in r²SCAN is typically 20 to 30% too narrow, by our tests."], "caution": "Some of these results are doubtful; see the notes after them.", "structure": {"cell": {"a": 5.64, "b": 7.094, "c": 9.41, "alpha": 111.51, "beta": 100.95, "gamma": 98.58}, "sites": [["Sr", "2i", 0.2487, 0.2, 0.447], ["Mg", "2i", 0.1358, 0.8567, 0.0582], ["Mg", "2i", 0.4812, 0.3876, 0.1606], ["As", "2i", 0.103, 0.5779, 0.2579], ["As", "2i", 0.3455, 0.0238, 0.8019], ["O", "2i", 0.105, 0.9461, 0.8685], ["O", "2i", 0.1218, 0.399, 0.0833], ["O", "2i", 0.1562, 0.8178, 0.2614], ["O", "2i", 0.1706, 0.475, 0.7004], ["O", "2i", 0.2385, 0.9913, 0.6152], ["O", "2i", 0.3472, 0.5448, 0.3758], ["O", "2i", 0.4383, 0.1215, 0.1931], ["O", "2i", 0.4782, 0.7379, 0.0623]], "relaxed_in": "r²SCAN", "starting_structure": "a guess, made by putting other elements into another crystal's structure, and relaxing or resizing it with learned potentials"}, "values": {"electron_frohlich_coupling": 2.46, "electron_polaron_binding_meV": 140, "electron_polaron_mass_m_e": 0.73, "hole_frohlich_coupling": null, "hole_polaron_binding_meV": null, "hole_polaron_mass_m_e": null, "mean_longitudinal_polar_phonon_meV": 55}, "ground_state": {"method": "r²SCAN", "program": "dft", "energy_above_hull_meV_per_atom": 0, "magnetic_order": "none"}, "notes_on_the_results": {"notes": ["ε∞ is 2.89 and ε₀ is 8.12, and 1/ε∞ − 1/ε₀, as a mean over directions, is 0.223. The longitudinal polar modes that screen most lie between 20 and 113 meV. One mean stands for them only roughly.", "Electrons, at Γ: the conductivity mass is 0.45, and α uses ⟨√m⟩² = 0.45. Summed over the polar modes, α is 2.46, and with a mean phonon of 55 meV the length √(ħ/2mω) is 12.5 Å. The polaron is bound by 140 meV, and its mass is 0.73.", "Holes, at a point near k = (0.16, 0, −0.52): the conductivity mass is 11, and α uses ⟨√m⟩² = 13. Summed over the polar modes, α is 13.55, and with a mean phonon of 55 meV the length √(ħ/2mω) is 2.3 Å. The polaron is bound by 1220 meV, and its mass is 10000. With the band's anisotropy, the coupling is taken to add to the polaron's mass as α = 15.60 would in a round band. By direction and band, the masses run from about 5.4 to 23 or more, so one mass stands for them only roughly. The polaron's binding and mass are unsure, since so strongly coupled a carrier may well trap itself and hop, which a large polaron's model doesn't describe. None of these numbers for the holes counts as a value, since in r²SCAN another valley at a point near k = (−0.26, 0.47, 0.04), or a flat stretch of the band, lies within 0.05 eV of their edge, and the model leaves that out."]}, "run_times": {"this_property": ["r²SCAN DFPT Γ-point phonons, permittivity and Born charges with their ground state (26 atoms, 36 k-points, further k-points of its own for the field's response): 92 s on 16 vCPUs (Intel Xeon).", "r²SCAN single point with band energies, 5 runs (26 atoms, 36 k-points): from 4 s (bands at 1 k-point) to 29 s (bands at 189 k-points) on 16 vCPUs, summing to 75 s.", "Together these used 45 vCPU-minutes."]}}